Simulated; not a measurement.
{"material": "amorphous SiO₂/largely crystalline HfO₂ with an oxide layer of 50% Ca and 50% Zr", "family": "dipole layers between amorphous silica and largely crystalline hafnia", "design": {"dopant": "Zr", "codopant": "Ca", "share": 50}, "added_cations_1e14_per_cm2": {"Ca": 3.63, "Zr": 3.63}, "method": "Learned potentials made this structure. NEP89 quenched the two films, and PET-MAD relaxed them, and then, with every mass set to 25 u, melted the middle of the stack at 5000 K, held it at 3200 K for 4.5 ps, cooled it to 1400 K in 9 ps and then to 100 K, and relaxed it. r²SCAN at 500 eV (PAW, Γ point, dipole correction) then relaxed it for up to 12 steps, towards 0.12 eV/Å. Atoms tagged 0 stayed where the potentials put them, and those tagged 2 moved as one body. The undoped stacks' and crystalline oxides' values were calculated beforehand in the DFT code, with the same PAW files. A threshold shift is the vacuum step of a blank, which is the same stack with a layer of HfO₂, less this stack's.", "check_against_measurements": "This method missed its check: for six elements, differences between mean shifts were 0.32 V off, where 0.25 was allowed and predicting no change gives 0.44. That supports a large change's direction, and not its size. The other quantities are unchecked. No measured shift was compared for Ca. No measured shift was compared for Zr.", "limits": "There is no silicon channel, gate metal or fixed charge, and the layer was put at the interface by hand. The potentials have no explicit long-range electrostatics. PET-MAD's energies favour large dipoles more than r²SCAN's do, so it probably exaggerates differences between layers. The slab's free faces can set its gap. The melt's height is fixed by an assumed volume for each oxide, which the added thickness mostly repeats.", "note": "This is one small glass. Its step scatters from glass to glass by 0.6 to 1.2 V, depending on the layer, so only the mean of many is a prediction. A state's shares are as the DFT code divides it among the atoms, and another division would give other shares.", "zero_of_the_shifts": "The blank only adds HfO₂ to HfO₂, which should shift nothing, yet its vacuum step lies 0.26 ± 0.05 V from that of the stack with no layer, for an unknown cause. So the zero of these shifts is unsure by about that much, and those from the blank were mostly more negative than the measured ones.", "threshold_shift_of_all_cells_V": {"mean": -0.482, "standard_error": 0.075, "cells": 127, "mean_from_the_stack_with_no_layer": -0.213}, "r2SCAN": {"vacuum_step_hafnia_less_silica_eV": -1.167, "slab_gap_eV": 4.053, "highest_filled_state_shares": {"O": 0.93, "Si": 0.0, "Hf": 0.03, "Zr": 0.0, "Ca": 0.03}, "lowest_empty_state_shares": {"O": 0.4, "Si": 0.02, "Hf": 0.04, "Zr": 0.52, "Ca": 0.02}, "threshold_shift_V": 0.62, "largest_force_left_eV_per_angstrom": 0.143, "dopants": {"Ca": {"effective_coordination_number": 4.51, "oxygen_bond_angstrom": 2.327, "share_of_its_oxygens_on_Si": 0.33, "share_of_its_oxygens_on_Hf": 0.61}, "Zr": {"effective_coordination_number": 4.84, "oxygen_bond_angstrom": 2.057, "share_of_its_oxygens_on_Si": 0.42, "share_of_its_oxygens_on_Hf": 0.53}}, "Si_O_Si_bridges": 43, "oxygens_on_one_Si": 10, "O_O_bonds": 0}, "structure_from_the_learned_potentials": {"cell_angstrom": [10.5, 10.5, 29.0], "elements": "O O Si Si O O O O O Si O O O Si Si Si O O Si O Si O O Si O Si O Si O O O O O O O Si Si O Si O Si Si Si O O O Si Si O Si O O O O Si O O Si O O O O O O Si O O O O O Si O Hf O O O O Hf Hf Hf O O O O O Hf O Hf O Hf O O O O Hf Hf O O Hf O O O Hf Hf Hf O O O O Hf O O Hf O O Hf Hf O O O O O O O O Hf O Hf O O O O Hf O O O Hf Hf O Hf O O Hf O Zr O O Ca O O Zr O Ca O Zr Ca O O O O Ca O O Zr", "tags": "01011100010100111110101100111011011000000010000101000001101110110101001122121222111121212111222212121112122211222112112212211112111212212221121211111111111111111111", "positions_angstrom": [[4.548, 9.423, 6.411], [9.864, 3.445, 9.493], [1.286, 8.733, 9.02], [0.525, 2.368, 10.001], [3.576, 0.133, 16.273], [4.464, 10.335, 9.698], [8.358, 1.677, 8.582], [8.595, 7.397, 7.875], [8.01, 4.345, 7.687], [4.383, 6.788, 10.318], [7.079, 8.586, 5.922], [10.417, 1.422, 11.155], [4.397, 6.359, 8.798], [4.321, 5.8, 7.302], [5.139, 9.454, 10.904], [4.064, 2.217, 12.813], [8.726, 8.558, 10.262], [7.684, 7.864, 12.736], [10.035, 4.369, 14.564], [0.946, 1.65, 8.564], [9.309, 7.27, 9.368], [2.76, 8.645, 8.333], [6.077, 1.701, 9.821], [4.444, 5.19, 12.706], [8.089, 6.135, 5.696], [7.242, 4.876, 6.342], [6.616, 9.905, 11.406], [4.466, 1.448, 9.755], [4.968, 3.619, 12.871], [6.336, 0.711, 5.44], [3.939, 9.426, 12.01], [1.539, 3.367, 10.852], [6.229, 2.314, 7.479], [6.19, 3.346, 15.589], [2.516, 2.53, 13.214], [0.662, 1.818, 6.953], [0.393, 9.435, 6.346], [3.767, 2.085, 8.414], [6.037, 2.273, 5.881], [2.039, 2.406, 6.377], [8.977, 3.139, 8.151], [6.831, 1.205, 8.48], [9.507, 1.076, 12.504], [0.237, 0.528, 6.047], [6.647, 10.227, 7.859], [4.456, 2.57, 5.741], [3.451, 2.866, 6.996], [8.013, 9.035, 11.639], [1.895, 8.942, 5.904], [1.758, 3.774, 12.445], [9.952, 2.892, 6.868], [6.951, 3.549, 5.37], [3.434, 4.455, 7.278], [9.718, 8.455, 5.752], [8.378, 7.651, 6.288], [3.952, 1.861, 11.23], [2.801, 5.01, 12.7], [3.227, 8.516, 6.759], [9.021, 10.05, 12.378], [0.265, 4.165, 13.024], [1.735, 8.493, 13.085], [3.613, 6.975, 6.432], [4.934, 5.572, 11.224], [5.455, 7.98, 10.359], [6.135, 9.835, 6.361], [8.88, 5.973, 10.137], [0.512, 7.299, 9.197], [8.811, 3.289, 14.824], [0.296, 9.447, 7.959], [5.799, 5.492, 6.736], [2.47, 8.655, 11.71], [1.586, 9.38, 10.494], [1.406, 0.115, 22.1], [5.241, 8.869, 21.621], [6.922, 7.042, 15.92], [0.038, 0.118, 23.573], [3.631, 5.403, 17.993], [9.243, 1.864, 23.201], [1.405, 7.115, 22.099], [9.243, 8.863, 23.203], [0.61, 3.739, 15.597], [6.274, 5.265, 17.917], [0.989, 8.688, 17.853], [3.873, 7.049, 19.803], [5.286, 7.118, 23.579], [7.608, 7.055, 18.015], [8.098, 0.114, 23.629], [5.013, 5.373, 19.52], [2.518, 1.865, 21.817], [10.251, 5.378, 19.427], [3.861, 3.692, 19.774], [3.119, 7.523, 16.363], [0.039, 7.117, 23.574], [8.098, 3.615, 23.628], [3.99, 8.863, 23.204], [6.655, 7.115, 22.105], [5.124, 6.045, 13.892], [10.491, 5.37, 21.616], [2.126, 0.106, 17.79], [7.766, 1.865, 21.817], [10.241, 1.237, 13.925], [9.002, 0.202, 19.494], [7.634, 3.635, 18.153], [1.406, 3.615, 22.1], [5.03, 8.714, 19.583], [8.097, 7.114, 23.63], [5.286, 0.116, 23.578], [7.767, 5.366, 21.816], [3.395, 1.487, 18.657], [5.018, 2.007, 19.596], [7.769, 8.864, 21.817], [5.287, 3.616, 23.58], [3.99, 5.364, 23.206], [1.179, 5.379, 18.045], [1.118, 3.574, 19.967], [3.991, 1.863, 23.206], [7.434, 0.017, 17.972], [1.083, 7.147, 19.972], [10.491, 8.869, 21.617], [5.24, 5.369, 21.622], [6.438, 7.06, 19.89], [0.038, 3.616, 23.572], [2.845, 3.616, 23.628], [7.37, 4.74, 13.034], [6.46, 0.213, 16.21], [10.255, 1.835, 19.469], [6.445, 3.636, 19.943], [6.655, 0.114, 22.106], [6.12, 0.112, 19.809], [8.777, 1.855, 17.425], [0.978, 2.083, 17.818], [2.846, 0.114, 23.628], [2.45, 7.16, 18.253], [10.491, 1.87, 21.615], [2.519, 8.865, 21.813], [1.079, 0.132, 19.801], [9.242, 5.364, 23.202], [6.654, 3.615, 22.105], [5.239, 1.87, 21.622], [2.46, 3.657, 18.239], [9.093, 7.109, 19.521], [2.845, 7.114, 23.627], [10.17, 8.869, 19.374], [2.518, 5.365, 21.815], [7.47, 6.477, 14.094], [8.791, 5.307, 17.8], [3.599, 3.168, 16.585], [1.425, 8.648, 15.201], [9.077, 3.529, 19.565], [8.219, 2.098, 12.422], [10.312, 1.853, 15.898], [9.406, 5.858, 14.549], [4.736, 5.204, 16.067], [3.397, 9.186, 18.614], [6.973, 2.987, 13.806], [8.91, 4.36, 11.409], [2.977, 7.263, 10.951], [6.155, 2.046, 17.948], [6.156, 8.711, 17.946], [4.985, 1.442, 13.897], [5.0, 8.823, 15.986], [8.664, 8.881, 17.772], [0.827, 0.164, 16.173], [4.904, 1.666, 16.123]]}, "structure_after_r2SCAN": {"cell_angstrom": [10.5, 10.5, 29.0], "elements": "O O Si Si O O O O O Si O O O Si Si Si O O Si O Si O O Si O Si O Si O O O O O O O Si Si O Si O Si Si Si O O O Si Si O Si O O O O Si O O Si O O O O O O Si O O O O O Si O Hf O O O O Hf Hf Hf O O O O O Hf O Hf O Hf O O O O Hf Hf O O Hf O O O Hf Hf Hf O O O O Hf O O Hf O O Hf Hf O O O O O O O O Hf O Hf O O O O Hf O O O Hf Hf O Hf O O Hf O Zr O O Ca O O Zr O Ca O Zr Ca O O O O Ca O O Zr", "tags": "01011100010100111110101100111011011000000010000101000001101110110101001122121222111121212111222212121112122211222112112212211112111212212221121211111111111111111111", "positions_angstrom": [[4.548, 9.423, 6.411], [9.859, 3.482, 9.466], [1.286, 8.733, 9.02], [0.475, 2.356, 9.954], [3.216, -0.348, 15.769], [4.415, 10.341, 9.756], [8.358, 1.677, 8.582], [8.595, 7.397, 7.875], [8.01, 4.345, 7.687], [4.344, 6.751, 10.315], [7.079, 8.586, 5.922], [10.261, 1.362, 10.976], [4.397, 6.359, 8.798], [4.321, 5.8, 7.302], [5.082, 9.427, 10.94], [3.953, 2.234, 12.777], [8.69, 8.572, 10.199], [7.674, 7.793, 12.631], [9.988, 4.222, 14.501], [0.946, 1.65, 8.564], [9.31, 7.271, 9.362], [2.76, 8.645, 8.333], [6.072, 1.68, 9.819], [4.26, 5.214, 12.656], [8.089, 6.135, 5.696], [7.242, 4.876, 6.342], [6.564, 9.882, 11.406], [4.457, 1.455, 9.751], [4.783, 3.668, 13.048], [6.336, 0.711, 5.44], [3.874, 9.375, 12.04], [1.496, 3.297, 10.808], [6.229, 2.314, 7.479], [6.253, 3.117, 15.606], [2.399, 2.474, 13.153], [0.662, 1.818, 6.953], [0.393, 9.435, 6.346], [3.767, 2.085, 8.414], [6.037, 2.273, 5.881], [2.039, 2.406, 6.377], [8.977, 3.139, 8.151], [6.831, 1.205, 8.48], [9.396, 1.044, 12.332], [0.237, 0.528, 6.047], [6.647, 10.227, 7.859], [4.456, 2.57, 5.741], [3.451, 2.866, 6.996], [7.959, 8.999, 11.578], [1.895, 8.942, 5.904], [1.643, 3.709, 12.388], [9.952, 2.892, 6.868], [6.951, 3.549, 5.37], [3.434, 4.455, 7.278], [9.718, 8.455, 5.752], [8.378, 7.651, 6.288], [3.946, 1.996, 11.18], [2.631, 4.981, 12.621], [3.227, 8.516, 6.759], [8.957, 10.004, 12.337], [0.144, 4.072, 12.934], [1.605, 8.356, 12.992], [3.613, 6.975, 6.432], [4.817, 5.458, 11.168], [5.416, 7.939, 10.43], [6.135, 9.835, 6.361], [8.887, 5.986, 10.158], [0.512, 7.299, 9.197], [8.714, 3.202, 14.682], [0.296, 9.447, 7.959], [5.799, 5.492, 6.736], [2.411, 8.614, 11.685], [1.574, 9.398, 10.479], [0.991, -0.283, 21.66], [4.826, 8.471, 21.18], [6.742, 6.754, 15.652], [-0.378, -0.279, 23.132], [3.255, 5.058, 17.521], [8.828, 1.466, 22.76], [0.99, 6.717, 21.658], [8.828, 8.465, 22.762], [0.536, 3.5, 15.494], [5.89, 4.952, 17.536], [0.58, 8.272, 17.421], [3.487, 6.645, 19.394], [4.871, 6.72, 23.138], [7.243, 6.692, 17.713], [7.683, -0.284, 23.188], [4.592, 4.966, 19.096], [2.103, 1.467, 21.376], [9.841, 4.963, 19.011], [3.436, 3.253, 19.221], [2.669, 7.149, 15.964], [-0.377, 6.72, 23.133], [7.682, 3.217, 23.187], [3.575, 8.465, 22.764], [6.239, 6.717, 21.665], [4.849, 6.185, 13.778], [10.076, 4.973, 21.175], [1.761, -0.344, 17.353], [7.351, 1.467, 21.376], [10.25, 1.279, 13.647], [8.622, -0.172, 19.103], [7.209, 3.288, 17.61], [0.99, 3.217, 21.659], [4.643, 8.323, 19.147], [7.682, 6.716, 23.189], [4.871, -0.281, 23.137], [7.352, 4.968, 21.375], [3.262, 0.955, 17.988], [4.67, 1.619, 19.165], [7.353, 8.466, 21.376], [4.871, 3.219, 23.139], [3.575, 4.966, 22.765], [0.788, 5.042, 17.651], [0.726, 3.198, 19.506], [3.576, 1.466, 22.765], [7.059, -0.395, 17.577], [0.694, 6.784, 19.555], [10.076, 8.471, 21.176], [4.825, 4.972, 21.181], [6.029, 6.686, 19.5], [-0.378, 3.218, 23.131], [2.43, 3.218, 23.187], [7.216, 4.648, 12.987], [6.115, -0.21, 15.802], [9.864, 1.456, 19.035], [6.025, 3.262, 19.487], [6.24, -0.284, 21.665], [5.74, -0.309, 19.419], [8.508, 1.438, 16.994], [0.734, 1.652, 17.442], [2.431, -0.284, 23.187], [2.069, 6.789, 17.859], [10.076, 1.472, 21.174], [2.104, 8.467, 21.372], [0.72, -0.268, 19.352], [8.827, 4.967, 22.761], [6.239, 3.217, 21.665], [4.824, 1.472, 21.181], [2.049, 3.36, 17.675], [8.711, 6.717, 19.182], [2.43, 6.717, 23.186], [9.796, 8.478, 18.974], [2.103, 4.967, 21.374], [7.525, 6.359, 13.953], [8.418, 4.96, 17.394], [3.365, 2.829, 16.137], [0.816, 8.067, 14.936], [8.69, 3.122, 19.07], [8.082, 2.034, 12.31], [10.097, 1.548, 15.632], [9.466, 5.776, 14.498], [4.48, 4.801, 15.7], [2.974, 8.762, 18.23], [6.845, 2.848, 13.758], [8.755, 4.297, 11.334], [2.933, 7.239, 10.913], [5.895, 1.555, 17.596], [5.76, 8.322, 17.511], [4.9, 1.37, 13.745], [4.57, 8.291, 15.362], [8.31, 8.483, 17.414], [0.408, -0.255, 15.8], [4.508, 1.126, 15.912]]}, "run_times": ["melt and quench of 2 cells with the learned potential PET-MAD, 64 runs (164 atoms): 1,963 to 5,732 s each on 4 vCPUs (AMD EPYC, Intel Xeon).", "r²SCAN relaxation, 127 runs (164 atoms): 104 to 916 s each on 16 vCPUs (AMD EPYC, Intel Xeon).", "HSE06 single point, 4 runs (164 atoms): 477 to 692 s each on 16 vCPUs (AMD EPYC, Intel Xeon)."]}